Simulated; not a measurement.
{"formula": "NH4ZnBP2O8", "space_group": "P-1", "property": "Bader charges", "method": {"name": "r²SCAN, with Bader's analysis of the density", "program": "our DFT code", "known_error": "In our tests on over 100 crystals, our DFT code's and VASP's mean charges of an element differed by 0.01 e in the median, and by about 0.3 e at most, in perchlorates, where our DFT code's match a calculation with all the electrons."}, "notes": ["Sites are numbered by element in the order of the structure's list, and are given only where an element's atoms differ by 0.05 e or more.", "A Bader charge is not an oxidation state: in a salt it's usually smaller, and in an alloy it also counts how the atoms share the space.", "Our own script averages the atoms' charges, and gives any maximum of the density on a bond between two like atoms of a non-metal or metalloid to those atoms.", "The remaining notes are on the crystal's structure and ground state.", "The gap in r²SCAN is typically 20 to 30% too narrow, by our tests."], "values": {"mean_charges_e": {"N": -1.17, "H": 0.51, "Zn": 1.41, "B": 2.46, "P": 3.89, "O": -1.56}, "charges_of_unlike_sites_e": {"O1": -1.61, "O2": -1.61, "O3": -1.52, "O4": -1.51, "O5": -1.61, "O6": -1.62, "O7": -1.51, "O8": -1.52}, "mean_basin_volumes_Å3": {"N": 16.7, "H": 2.7, "Zn": 10.7, "B": 1.1, "P": 2.7, "O": 16.0}}, "structure": {"cell": {"a": 7.424, "b": 7.671, "c": 7.788, "alpha": 61.31, "beta": 77.01, "gamma": 64.89}, "sites": [["N", "2i", 0.2332, 0.3847, 0.2566], ["H", "2i", 0.1043, 0.5047, 0.2644], ["H", "2i", 0.2281, 0.3497, 0.1463], ["H", "2i", 0.2516, 0.248, 0.3861], ["H", "2i", 0.3506, 0.4342, 0.2301], ["Zn", "2i", 0.3076, 0.7479, 0.5458], ["B", "2i", 0.1962, 0.0826, 0.9992], ["P", "2i", 0.0382, 0.089, 0.7004], ["P", "2i", 0.4732, 0.2724, 0.8338], ["O", "2i", 0.0545, 0.084, 0.1661], ["O", "2i", 0.0818, 0.1748, 0.825], ["O", "2i", 0.1099, 0.7164, 0.4498], ["O", "2i", 0.2277, 0.9889, 0.6034], ["O", "2i", 0.2907, 0.2293, 0.9701], ["O", "2i", 0.3396, 0.8678, 0.0353], ["O", "2i", 0.4407, 0.5024, 0.7791], ["O", "2i", 0.4919, 0.2208, 0.6652]], "relaxed_in": "r²SCAN", "starting_structure": "a calculated one from the Materials Project"}, "ground_state": {"method": "r²SCAN", "program": "our DFT code", "energy_above_hull_meV_per_atom": 0, "magnetic_order": "none"}, "run_times": {"this_property": ["Our DFT code, r²SCAN single point with Bader charges (34 atoms, 5×5×5 k-mesh): 23 s on 16 vCPUs (AMD EPYC)."]}}